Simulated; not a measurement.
{"formula": "ZnIn2SnP4", "space_group": "I-42m", "property": "infrared spectrum", "method": {"name": "r²SCAN, from the harmonic vibrations at Γ and the Born charges", "program": "dft", "known_error": "In our tests of r²SCAN on 200 measured infrared and Raman lines of 41 crystals, half of the frequencies were within 1.6% and nine in ten within 7%, soft ones worst, but no intensity was compared with a measurement."}, "notes": ["By symmetry, the optical modes are 2A1 + 2B1, seen in Raman spectra alone; 4B2 + 6E, seen in both Raman and infrared spectra; and A2, seen in neither.", "The lines are at their harmonic, transverse frequencies. Stability away from Γ wasn't calculated. Only some are described one by one, mostly the strongest. Intensities are areas, averaged over directions and for a mole of the formula as it's written. A relative one has the largest as 100, and is null where symmetry forbids the line. Brackets give the direction of the field that is absorbed. Only the main shares of the kinetic energy are given. A line with no motion named may still stretch bonds.", "The values leave out spin–orbit coupling."], "structure": {"cell": {"a": 5.775, "c": 11.588}, "sites": [["Zn", "2a", 0, 0, 0], ["In", "4d", 0, 0.5, 0.25], ["Sn", "2b", 0, 0, 0.5], ["P", "8i", 0.2401, 0.2401, 0.1189]], "relaxed_in": "r²SCAN", "starting_structure": "a calculated one, made by putting other elements into a structure from the Materials Project or the Crystallography Open Database and relaxing it with the learned potential PET-OMat"}, "values": {"infrared_active_lines": 10, "strongest_line_cm-1": 303, "its_intensity_km_per_mol": 1614, "total_intensity_km_per_mol": 2795, "highest_polar_longitudinal_frequency_cm-1": 348, "lines": [{"frequency_cm-1": 77, "symmetry": "E (⊥ c)", "relative_intensity": 0, "raman_active": true, "kinetic_energy": "In 41%, Sn 24%, Zn 21%"}, {"frequency_cm-1": 303, "symmetry": "E (⊥ c)", "relative_intensity": 100, "raman_active": true, "kinetic_energy": "P 77%", "motion": "stretches Zn–P"}, {"frequency_cm-1": 305, "symmetry": "B2 (∥ c)", "relative_intensity": 55, "raman_active": true, "kinetic_energy": "P 76%", "motion": "stretches Zn–P"}, {"frequency_cm-1": 315, "symmetry": "E (⊥ c)", "relative_intensity": 8, "raman_active": true, "kinetic_energy": "P 86%"}, {"frequency_cm-1": 327, "symmetry": "E (⊥ c)", "relative_intensity": 5, "raman_active": true, "kinetic_energy": "P 87%", "motion": "stretches Sn–P"}, {"frequency_cm-1": 339, "symmetry": "B2 (∥ c)", "relative_intensity": 3, "raman_active": true, "kinetic_energy": "P 90%", "motion": "stretches Sn–P"}, {"frequency_cm-1": 354, "symmetry": "B1", "relative_intensity": null, "raman_active": true, "kinetic_energy": "P 90%"}], "all_absorbing_lines_cm-1": [77, 99, 106, 166, 190, 303, 305, 315, 327, 339], "their_relative_intensities": [0, 0, 0, 1, 0, 100, 55, 8, 5, 3]}, "ground_state": {"method": "r²SCAN", "program": "dft", "energy_above_hull_meV_per_atom": 8, "magnetic_order": "none"}, "notes_on_the_results": {"notes": ["The Born charges, as means over directions and each element's atoms, are 1.85 for Zn, 2.52 for In, 2.63 for Sn and −2.38 for P.", "The remaining notes are on the crystal's structure and ground state.", "At its size, the gap in r²SCAN is typically 20 to 40% too narrow, by our tests, and can be under half the real one."]}, "run_times": {"this_property": ["r²SCAN DFPT Γ-point phonons, permittivity and Born charges with their ground state (8 atoms, 147 k-points, 256-point k-mesh for the field's response in a reduced basis): 4.0 min on 16 vCPUs (AMD EPYC).", "r²SCAN DFPT permittivity and Born charges with their ground state (8 atoms, 432 k-points, 1,512-point k-mesh for the field's response in a reduced basis): 9.8 min on 16 vCPUs (AMD EPYC).", "Together these used 3.7 vCPU-hours."]}}